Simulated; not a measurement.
{"formula": "GdCuPb", "space_group": "P6_3mc", "property": "magnetic ground state among collinear orders", "method": {"name": "r²SCAN", "program": "dft", "known_error": "On compounds whose moments are Gd's in our tests, it told rightly whether a magnet has a net moment or is an antiferromagnet in 74 of 88, and gave a net moment to 14 of the 68 antiferromagnets. Its competing phases and elements may have used one too. Put on one zero, their energies agreed within 0.13 meV per atom in nine of ten, but about one magnetic run in fifty ended in another state."}, "notes": ["The moments are spins alone, and a site's is that within a sphere whose radius is about 0.4 of its atom's shortest bond.", "The values with spin–orbit coupling rest on a further run, with no atom moved and the spins started along c. All the others leave it out.", "r²SCAN can choose the wrong magnetic order in a metal."], "caution": "Some of these results are doubtful; see the notes after them.", "values": {"magnetic_order": "antiferromagnetic", "kind_of_order_is_decided_in_this_method": true, "net_moment_μB_per_formula_unit": 0.0, "site_moments_μB": {"Gd": [7.12, -7.12]}, "with_spin_orbit": {"sizes_of_spin_moments_μB": {"Gd": 7.09}}, "without_it_on_the_same_k_points": {"sizes_of_spin_moments_μB": {"Gd": 7.12}}, "list_of_orders": [{"order": "the ground state's order (spins opposed in none of the Gd–Gd pairs at 3.73 Å and 2/3 at 4.61 Å)", "energy_meV_per_magnetic_atom": -16.4}, {"order": "spins opposed in half of the Gd–Gd pairs at 3.73 Å and 2/3 at 4.61 Å", "energy_meV_per_magnetic_atom": -3.6}, {"order": "spins opposed in half of the Gd–Gd pairs at 3.73 Å and none at 4.61 Å", "energy_meV_per_magnetic_atom": -2.9}, {"order": "parallel spins", "energy_meV_per_magnetic_atom": 0}, {"order": "spins opposed in all of the Gd–Gd pairs at 3.73 Å and 2/3 at 4.61 Å", "energy_meV_per_magnetic_atom": 0.8}]}, "structure": {"cell": {"a": 4.608, "c": 7.45}, "sites": [["Gd", "2a", 0, 0, 0], ["Cu", "2b", "1/3", "2/3", 0.1755], ["Pb", "2b", "1/3", "2/3", 0.7694]], "relaxed_in": "r²SCAN", "starting_structure": "a calculated one from the Open Quantum Materials Database"}, "ground_state": {"method": "r²SCAN", "program": "dft", "energy_above_hull_meV_per_atom": 19}, "notes_on_the_results": {"notes": ["By their coarse meshes of k-points, the list's energies can be several meV off.", "The crystal lies 19 meV per atom above another structure of this formula, one built by analogy with a form of GdAuPb, in space group F-43m.", "Spins are parallel out to 3.73 Å, and opposed in 2/3 of the Gd–Gd pairs at 4.61 Å and in 2/3 at 5.93 Å. The spins form alternating (100) layers, 4.0 Å apart.", "This is the lowest state found from six collinear starts. The list's distances and energies, per Gd, are from rougher runs with fewer k-points, on the structure relaxed from parallel spins. With the full k-points, and relaxed only where that promised a gain, this state lies 17.1 meV per Gd below parallel spins. Relaxing this order promised next to no gain, so its structure is the one to which the parallel start relaxed. The list leaves out further states, from +2.2 up.", "By our own fit to the orders' energies, the couplings compete. So a non-collinear order, which this search leaves out, is likely to be lower."]}}